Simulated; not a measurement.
{"formula": "Mn(SCN)2", "space_group": "C2/m", "property": "electric field gradients and quadrupole couplings", "method": {"name": "r²SCAN+rVV10", "program": "dft", "known_error": "In our tests on 74 crystals, none a known magnet or with a U, 83 quadrupole couplings lay typically 10% from the measured ones, but small ones can be far off, and in four salts with nearly degenerate d orbitals Fe's Mössbauer splittings were mostly 1.6 to 3 times too large."}, "notes": ["The gradients are for atoms at rest. Vzz is the tensor's principal value of largest size. A coupling is the size of eQVzz/h, for the isotope's tabulated quadrupole moment Q (Stone, IAEA, INDC(NDS)-0833, 2021).", "The gradients are those of the magnetic state, whose order, uneven filling of the orbitals or slight distortion can give a site a gradient or an asymmetry that the structure's symmetry forbids. Where it makes a site's atoms differ, the largest is given. An NQR line leaves out the hyperfine field of that order, which would split it.", "The remaining notes are on the crystal's structure and ground state.", "Without a U, the gap in r²SCAN+rVV10 of a compound with moments on an open d shell can be several times too narrow.", "r²SCAN+rVV10 can choose the wrong magnetic order, or give one to a crystal that really has none."], "values": {"sites": {"Mn": {"Vzz_1e21_V_per_m2": -10.4, "asymmetry": 0.01, "Vzz_axis": "towards a neighbouring N", "isotope": "55Mn", "quadrupole_coupling_size_MHz": 82.9, "highest_NQR_line_MHz": 24.9}, "C": {"Vzz_1e21_V_per_m2": -3.22, "asymmetry": 0.0}, "N": {"Vzz_1e21_V_per_m2": -3.11, "asymmetry": 0.07, "isotope": "14N", "quadrupole_coupling_size_MHz": 1.54, "highest_NQR_line_MHz": 1.18}, "S": {"Vzz_1e21_V_per_m2": 20.4, "asymmetry": 0.03, "isotope": "33S", "quadrupole_coupling_size_MHz": 34.2, "highest_NQR_line_MHz": 17.1}}}, "structure": {"cell": {"a": 10.653, "b": 3.846, "c": 6.11, "beta": 103.22}, "sites": [["Mn", "2a", 0, 0, 0], ["C", "4i", 0.2424, 0, 0.7802], ["N", "4i", 0.1419, 0, 0.8273], ["S", "4i", 0.3829, 0, 0.7162]], "relaxed_in": "r²SCAN+rVV10", "starting_structure": "a calculated one from the Open Quantum Materials Database"}, "ground_state": {"method": "r²SCAN+rVV10", "program": "dft", "energy_above_hull_meV_per_atom": 268, "magnetic_order": "antiferromagnetic"}, "notes_on_the_results": {"notes": ["By Löwdin's projections, Mn's d orbitals hold 5.27 electrons, and dxy + dx²−y² − (dxz + dyz)/2 − dz² is 0.00, with z along the axis of Vzz. These counts move charge from anions to cations, so they compare only between sites with like neighbours, and to about 0.03 electron. A positive imbalance makes Vzz more positive, but uneven p orbitals, which aren't counted, often outweigh it."]}, "run_times": {"this_property": ["r²SCAN+rVV10 single point with electric field gradients (14 atoms, 150 k-points, spin-polarised): 16 s on 16 vCPUs (AMD EPYC).", "r²SCAN+rVV10 single point (14 atoms, 150 k-points, spin-polarised): 13 s on 16 vCPUs (AMD EPYC).", "Together these used 7.7 vCPU-minutes."]}}